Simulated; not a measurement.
{"formula": "Ta3NbSe2", "space_group": "P4mm", "property": "relaxed structure and formation energy", "method": {"name": "r²SCAN+rVV10", "program": "dft", "known_error": "On layered crystals in our tests, it missed measured formation enthalpies by 0.08 eV per atom and volumes by 1.9% on average. Its competing phases and elements may have used one too. Put on one zero, their energies agreed within 0.13 meV per atom in nine of ten, but about one magnetic run in fifty ended in another state."}, "notes": ["A learned potential took the relaxation's first steps, and DFT finished it. No distortion of lower symmetry was looked for, except any that an order of spins or orbitals brings, so the crystal may be unstable against one.", "The values with spin–orbit coupling rest on a further run, with no atom moved. All the others leave it out.", "The hull is built from a list of measured and predicted phases of these elements, in the same method. Most of those were relaxed by a learned potential and then loosely by DFT, which in a few left the potential's cell as it was.", "In our tests the cohesive energies of 22 transition metals missed by 0.4 eV per atom on average, and a compound carries its elements' errors in proportion.", "The states at the Fermi level are averaged over about 0.1 eV.", "A label such as Ta1 counts that element's sites, in the structure's order.", "The formation energy is relative to bcc Ta, bcc Nb and trigonal Se.", "Our list of phases has no other structure of this formula, so none was compared."], "values": {"formation_energy_eV_per_atom": -0.578, "energy_above_hull_meV_per_atom": 7, "cohesive_energy_eV_per_atom": 6.78, "band_gap_eV": 0.0, "states_at_fermi_level_per_eV_per_atom": 0.58, "unenhanced_sommerfeld_coefficient_mJ_per_K2_per_mol_of_atoms": 1.37, "density_g_per_cm3": 11.65, "volume_Å3_per_atom": 18.85, "magnetic_order": "none", "formation_energy_with_spin_orbit_eV_per_atom": -0.582, "band_gap_with_spin_orbit_eV": 0.0, "states_at_fermi_level_with_spin_orbit_per_eV_per_atom": 0.58, "dimensions_of_bonding": 2, "is_polar": true, "nearest_neighbours_Å": {"Nb–Se": 2.65, "Ta–Se": 2.67, "Ta–Ta": 2.83}, "neighbours": {"Ta1": "1 Se at 2.83 Å, 9 Ta (4 at 2.83, 1 at 3.15 and 4 at 3.37 Å) and 4 Nb at 2.91 Å", "Ta2": "4 Se at 2.67 Å and 9 Ta (4 at 2.89, 1 at 3.15 and 4 at 3.37 Å)", "Ta3": "12 Ta (4 at 2.83, 4 at 2.89 and 4 at 3.37 Å), 1 Se at 2.84 Å and 1 Nb at 3.19 Å", "Nb": "4 Se at 2.65 Å, 5 Ta (4 at 2.91 and 1 at 3.19 Å) and 4 Nb at 3.37 Å", "Se1": "4 Nb at 2.65 Å and 1 Ta at 2.83 Å", "Se2": "5 Ta (4 at 2.67 and 1 at 2.84 Å)"}, "lowest_mixture_of_other_formulas": [{"formula": "Ta3Se", "space_group": "P4/nmm", "share_of_atoms": 0.444, "formation_energy_eV_per_atom": -0.413, "structure_is_from": "our own calculations"}, {"formula": "Nb3Se4", "space_group": "P6_3/m", "share_of_atoms": 0.389, "formation_energy_eV_per_atom": -1.03, "structure_is_from": "the Materials Project"}, {"formula": "Ta", "space_group": "P-42_1m", "share_of_atoms": 0.167, "formation_energy_eV_per_atom": -0.005, "lies_below_the_elements_reference": true, "structure_is_from": "the Materials Project"}], "energy_above_that_mixture_meV_per_atom": 7}, "structure": {"cell": {"a": 3.372, "c": 9.945}, "sites": [["Ta", "1a", 0, 0, 0], ["Ta", "1a", 0, 0, 0.3169], ["Ta", "1b", 0.5, 0.5, 0.1536], ["Nb", "1b", 0.5, 0.5, 0.8326], ["Se", "1a", 0, 0, 0.7157], ["Se", "1b", 0.5, 0.5, 0.4388]], "relaxed_in": "r²SCAN+rVV10", "before_relaxation": {"source": "a calculated one, made by putting other elements into a structure from the Materials Project or the Crystallography Open Database and relaxing it with the learned potential PET-OMat", "space_group": "P4mm", "cell": {"a": 3.396, "c": 10.256}, "sites": [["Ta", "1a", 0, 0, 0], ["Ta", "1a", 0, 0, 0.3094], ["Ta", "1b", 0.5, 0.5, 0.1487], ["Nb", "1b", 0.5, 0.5, 0.8365], ["Se", "1a", 0, 0, 0.7211], ["Se", "1b", 0.5, 0.5, 0.4284]]}}, "notes_on_the_results": {"notes": ["Through its 1 Se, Ta1 shares corners with 4 Nb. Through its 4 Se, Ta2 shares edges with 4 Ta, and corners with 8 Ta (Ta–Se–Ta 63 to 126°). Through its 1 Se, Ta3 shares corners with 4 Ta (Ta–Se–Ta 63°). Through its 4 Se, Nb shares edges with 4 Nb, and corners with 4 Ta and 4 Nb (Nb–Se–Nb 128°).", "The strongest bonds, judged by their lengths, form layers, and the shortest contact between those is Se–Se at 3.64 Å.", "No lower state came from starting with parallel or opposed spins. The first, coarse run had moments, which died in the relaxation."]}, "run_times": {"relaxation_and_ground_state": ["r²SCAN+rVV10 single point, 8 runs: from 11 s (6 atoms, 288 k-points, light settings) to 42 s (12 atoms, 144 k-points, spin-polarised, light settings) on 4 vCPUs (AMD EPYC), summing to 3.0 min.", "r²SCAN+rVV10 single point (12 atoms, 144 k-points, spin-polarised, light settings): 17 s on 16 vCPUs (AMD EPYC).", "r²SCAN+rVV10 relaxation, 3 runs (6 atoms): from 18 s to 23 s (both of those: 324 k-points, spin-polarised, 7 steps) on 16 vCPUs (AMD EPYC), summing to 61 s.", "r²SCAN+rVV10 single point with band energies (6 atoms, 384 k-points, bands at 196 k-points): 9 s on 16 vCPUs (AMD EPYC).", "r²SCAN+rVV10 single point with density of states (6 atoms, 144 k-points, 1,152-point k-mesh for the density of states): 17 s on 4 vCPUs (AMD EPYC).", "r²SCAN+rVV10+SOC single point with density of states (6 atoms, 144 k-points, 1,152-point k-mesh for the density of states): 16 s on 16 vCPUs (AMD EPYC).", "Together these used 41 vCPU-minutes."]}}